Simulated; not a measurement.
{"formula": "Ta2PdSe6", "space_group": "C2/m", "property": "Seebeck coefficient against doping and temperature", "of": {"carriers": "holes"}, "method": {"name": "Boltzmann equation at a constant relaxation time, on HSE06's bands with spin–orbit coupling, as our own script fitted them to its levels and r²SCAN's", "program": "The DFT code and BoltzTraP2 26.3.1", "known_error": "In our tests on five undoped semimetals at 300 K, it had the wrong sign in two, and missed the measured coefficients by 8 to 79 μV/K, while it gave another, Fe₂VAl, a false gap of about 1 eV. In later tests with the DFT code on ScAs and WSi₂, whose bands overlap by over 1 eV, it had the right signs, and missed their small coefficients by up to 7 μV/K. Our only test on a doped crystal whose bands overlap by over 0.1 eV in r²SCAN was Cu₃SbSe₄, which is really a semiconductor, and there it missed measured coefficients by up to 370 μV/K."}, "notes": ["BoltzTraP2 interpolated the bands from 547 k-points that symmetry leaves distinct, and misses further points near the edges by about 5 meV.", "Each mass is that of one parabolic band with as many holes and the same conductivity or Seebeck coefficient. Those are of the holes alone, and count the undoped crystal's own among them. The Seebeck mass is null where no such band was found.", "While one sign of carrier conducts, the coefficient depends on how the relaxation time changes with energy, and not on its length. The second set of values has scattering in proportion to the density of states, which in doped crystals missed measurements by more, nearly always falling short, and sometimes had the wrong sign. Among undoped semimetals it had the measured sign in CoSi, NbP, NbAs, TaAs and ScAs, but on r²SCAN's bands not in Fe₂VAl.", "Doping only moves the Fermi level in the static crystal's bands, which is crude at 10²¹ per cm³. Phonon drag and polarons are left out, and whether the crystal can be so doped or so heated isn't calculated."], "caution": "Some of these results are doubtful; see the notes after them.", "structure": {"cell": {"a": 12.609, "b": 3.386, "c": 10.506, "beta": 116.42}, "sites": [["Pd", "2a", 0, 0, 0], ["Ta", "4i", 0.3194, 0, 0.709], ["Se", "4i", 0.0082, 0, 0.2386], ["Se", "4i", 0.217, 0, 0.1264], ["Se", "4i", 0.3401, 0, 0.4602]], "relaxed_in": "r²SCAN+rVV10", "starting_structure": "a calculated one from the Materials Project"}, "values": {"net_doping_per_cm3": [1e+18, 1e+19, 1e+20, 1e+21], "seebeck_coefficient_microvolt_per_K": {"300 K": [-12, -12, -9, 3], "600 K": [-12, -11, -7, 5], "900 K": [-10, -10, -6, 6]}, "seebeck_coefficient_with_scattering_by_density_of_states_microvolt_per_K": {"300 K": [34, 36, 52, 6], "600 K": [62, 62, 70, 9], "900 K": [68, 69, 71, 9]}, "seebeck_coefficient_by_axis_microvolt_per_K": {"best conducting": {"300 K": [-10, -10, -7, 3], "600 K": [-8, -7, -4, 6], "900 K": [-5, -5, -1, 6]}, "second": {"300 K": [-32, -32, -35, -13], "600 K": [-55, -55, -57, -23], "900 K": [-69, -70, -71, -6]}, "third": {"300 K": [-29, -28, -23, -1], "600 K": [-65, -65, -60, 36], "900 K": [-91, -90, -87, 140]}}, "conductivity_over_relaxation_time_1e18_per_ohm_m_s": {"300 K": [62, 62, 60, 82], "600 K": [65, 65, 65, 80], "900 K": [69, 69, 69, 78]}, "conductivity_over_relaxation_time_by_axis_1e18_per_ohm_m_s": {"best conducting": {"300 K": [170, 170, 170, 240], "600 K": [180, 180, 180, 230], "900 K": [190, 190, 190, 230]}, "second": {"300 K": [14, 14, 14, 5.1], "600 K": [14, 14, 13, 5.3], "900 K": [14, 14, 13, 6.0]}, "third": {"300 K": [1.2, 1.2, 1.1, 0.55], "600 K": [1.3, 1.3, 1.2, 0.64], "900 K": [1.5, 1.5, 1.4, 1.0]}}, "undoped_seebeck_coefficient_microvolt_per_K": {"300 K": -12, "600 K": -12, "900 K": -10}, "undoped_seebeck_coefficient_with_scattering_by_density_of_states_microvolt_per_K": {"300 K": 34, "600 K": 62, "900 K": 68}, "undoped_seebeck_coefficient_by_axis_microvolt_per_K": {"best conducting": {"300 K": -10, "600 K": -8, "900 K": -5}, "second": {"300 K": -32, "600 K": -55, "900 K": -69}, "third": {"300 K": -29, "600 K": -65, "900 K": -91}}, "undoped_conductivity_over_relaxation_time_1e18_per_ohm_m_s": {"300 K": 62, "600 K": 65, "900 K": 69}, "undoped_conductivity_over_relaxation_time_by_axis_1e18_per_ohm_m_s": {"best conducting": {"300 K": 170, "600 K": 180, "900 K": 190}, "second": {"300 K": 14, "600 K": 14, "900 K": 14}, "third": {"300 K": 1.2, "600 K": 1.3, "900 K": 1.5}}, "undoped_carriers_of_each_sign_per_cm3": {"300 K": 3.2e+20, "600 K": 3.5e+20, "900 K": 4e+20}, "fermi_level_below_the_valence_band_top_eV": {"300 K": [0.37, 0.37, 0.38, 0.69], "600 K": [0.38, 0.38, 0.39, 0.69], "900 K": [0.39, 0.39, 0.41, 0.69]}, "conductivity_mass_in_electron_masses": {"300 K": [0.21, 0.21, 0.22, 0.34], "600 K": [0.22, 0.23, 0.23, 0.35], "900 K": [0.24, 0.24, 0.25, 0.37]}, "seebeck_mass_in_electron_masses": {"300 K": [0.48, 0.48, 0.5, null], "600 K": [0.45, 0.45, 0.45, 0.099], "900 K": [0.41, 0.41, 0.41, 0.12]}, "highest_power_factor_over_relaxation_time_1e10_W_per_m_K2_s": {"300 K": 1.1, "600 K": 1.5, "900 K": 1.0}, "doping_at_that_power_factor_per_cm3": {"300 K": 6e+20, "600 K": 7e+20, "900 K": 7e+20}, "seebeck_coefficient_at_that_power_factor_microvolt_per_K": {"300 K": 13, "600 K": 15, "900 K": 12}, "overlap_of_these_bands_eV": 0.42}, "ground_state": {"method": "r²SCAN+rVV10", "program": "dft", "energy_above_hull_meV_per_atom": 0, "magnetic_order": "none"}, "notes_on_the_results": {"notes": ["The bands are r²SCAN's, corrected by a fit to HSE06's own levels at 66 k-points. Near the edges the fit misses a point that is left out of it by about 29 meV, on average.", "The bands have an overlap of 0.42 eV, against an overlap of 0.33 eV in r²SCAN with spin–orbit coupling. A narrow gap or an overlap can change much with the method, and these results with it. HSE06 was made self-consistent on a thin k-mesh, which can widen a narrow gap by about 0.05 eV.", "Within 0.3 eV of their top, the valence bands have maxima at the zone-boundary point k = (0, 0, 0.5) (one valley). Here k is in the reciprocal axes of the conventional cell. Near the conduction band's bottom the fit misses one of HSE06's own levels by 28 meV. Valleys with a barrier of under 15 meV between them count as one.", "If the real crystal has a gap, even HSE06 may leave it too narrow or closed, since the structure was relaxed without one, which can move the bonds that set it.", "The undoped crystal's own electrons and holes change the coefficient by 10 μV/K or more up to 10²⁰ per cm³ at 300 K, up to 10²⁰ at 600 K and up to 10²⁰ at 900 K, and the second set's often at heavier doping and lower temperature too. Those values, of which some even have their sign reversed, hang on the overlap, and on giving electrons and holes the same relaxation time.", "The undoped values hang on the overlap, and the coefficient above all on the assumption that electrons and holes have the same relaxation time. At 300, 600 and 900 K the two sets disagree even in its sign, so the bands alone don't settle it.", "The values without an axis are for grains of all orientations side by side. In so low a symmetry the axes are the conductivity's principal ones, which are found anew at each doping and temperature. It can conduct under 5% as well along the second and along the third as it does at best, so the coefficient there is of little use, and a few carriers of the other sign can set it.", "The highest power factor is sought among the dopings of 10¹⁷ to 10²¹ per cm³ that give the coefficient the carriers' own sign, and leave the Fermi level within 0.5 eV of the overlap. At 300, 600 and 900 K its coefficient is under 100 μV/K in size, so the carriers' own conduction of heat would leave a poor thermoelectric."]}, "run_times": {"this_property": ["r²SCAN single point (9 atoms, 54 k-points): 8 s on 4 vCPUs (AMD EPYC).", "r²SCAN single point (9 atoms, 432 k-points): 17 s on 16 vCPUs (AMD EPYC).", "r²SCAN single point with band energies, 3 runs (9 atoms, 225 k-points): from 10 s (bands at 73 k-points) to 34 s (bands at 1,020 k-points) on 16 vCPUs (AMD EPYC), summing to 64 s.", "r²SCAN single point with band energies (9 atoms, 225 k-points, bands at 26 k-points): 17 s on 4 vCPUs (AMD EPYC).", "r²SCAN+SOC single point with band energies, 11 runs (9 atoms, 288 k-points): from 29 s (bands at 23 k-points) to 53 s (bands at 88 k-points) on 16 vCPUs, summing to 7.5 min.", "Gaussian-process model of a hybrid's correction to the bands, 5 runs: 1 to 2 s each on 4 vCPUs (AMD EPYC), summing to 8 s.", "HSE06+SOC single point with band energies, 4 runs (9 atoms, 24 k-points, light settings): from 7.7 min to 10 min (both of those: bands at 12 k-points) on 16 vCPUs (AMD EPYC), summing to 37 min.", "BoltzTraP2, band interpolation and Boltzmann transport (9 atoms, 6 bands, 547 irreducible k-points): 36 s on 4 vCPUs (AMD EPYC).", "BoltzTraP2, band interpolation and search for valleys (9 atoms, 6 bands, 547 irreducible k-points): 30 s on 4 vCPUs (AMD EPYC).", "Together these used 12 vCPU-hours."]}}